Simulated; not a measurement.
{"formula": "Nb6IrSn", "space_group": "Pm-3", "property": "Mössbauer parameters", "of": {"nucleus": "193Ir"}, "method": {"name": "r²SCAN", "program": "dft", "known_error": "In our tests its isomer shifts missed 7 measured ones by 0.12 mm/s on average, of a range of 2.5, but none was in an alloy."}, "notes": ["The parameters are for atoms at rest. They are calculated with harder PAW data than usual. Velocities are for the γ ray of 73 keV.", "The isomer shift is against Ir metal, from the density at the nucleus by a straight line that is fitted to the measured shifts of 7 sites. So few sites make the known error itself unsure, and five of them are complex ions, which we calculated in salts of our own choice.", "The values leave out spin–orbit coupling."], "structure": {"cell": {"a": 5.222}, "sites": [["Nb", "6f", 0.2422, 0, 0.5], ["Ir", "1a", 0, 0, 0], ["Sn", "1b", 0.5, 0.5, 0.5]], "relaxed_in": "r²SCAN", "starting_structure": "a calculated one, made by putting other elements into a structure from the Materials Project or the Crystallography Open Database and relaxing it with the learned potential PET-OMat"}, "values": {"sites": {"Ir": {"isomer_shift_mm_per_s": 1.53, "quadrupole_splitting_mm_per_s": 0}}}, "ground_state": {"method": "r²SCAN", "program": "dft", "energy_above_hull_meV_per_atom": 46, "magnetic_order": "none"}, "notes_on_the_results": {"notes": ["By Löwdin's projections, Ir's d orbitals hold 7.75 electrons. These counts move charge from anions to cations, so they compare only between sites with like neighbours, and to about 0.03 electron."]}, "run_times": {"this_property": ["r²SCAN single point with electric field gradients (8 atoms, 2,662 k-points, 800 eV cutoff): 27 s on 16 vCPUs (AMD EPYC).", "r²SCAN single point with electric field gradients (8 atoms, 1,372 k-points, 800 eV cutoff): 37 s on 4 vCPUs (AMD EPYC).", "r²SCAN single point (8 atoms, 686 k-points): 10 s on 4 vCPUs (AMD EPYC).", "Together these used 10 vCPU-minutes."]}}